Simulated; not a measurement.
{"compound": "Sn(C12H26N2)", "formula": "C12H26N2Sn", "g_per_mol": 317.1, "ligands_with_charges_guessed_from_their_bond_lengths": {"C12H26N2": "CC([N-]C(C)(C)C)C(C)[N-]C(C)(C)C, bound by 2 N"}, "crystal": "The start is a measured structure (at 100 K, Stephen M. Mansell et al., 2011, doi:10.1021/ic101920x; COD 4324602). As it's used here, it's in P2_1/c and is made of molecules, with 8 C12H26N2Sn in a primitive cell.", "method": "Plane-wave PAW DFT in VASP 6.6.1, at 520 eV, without spin–orbit coupling. rev-vdW-DF2 relaxed the crystal, with its cell and in its starting symmetry unless a mode at Γ proved clearly unstable, and the free molecule. r²SCAN-D4, r²SCAN+rVV10 and, in all but the dearest crystals, PBE0-D4 are single points on those structures. The compound is taken to stay this crystal and to evaporate whole: melting, other crystal forms, the loss of a ligand and decomposition weren't calculated, so a value doesn't show that it can be sublimed. Each molecule is in a cube that keeps it over 9 Å from its images, with a dipole correction. The crystal's k-mesh is 3×1×1 for its energies, in a primitive cell of 6.3×21.6×23.2 Å, and repeats over at least 10.5 Å for its relaxation. PBE0's exact exchange is cut off at 7 Å in both phases. No larger or smaller molecule was tried in the vapour. Its vibrations weren't calculated, so it has no vapour pressure, and the crystal's stability is untested.", "known_errors": ["In a check against measurements, rev-vdW-DF2 met our marks for enthalpies and temperatures, but missed our mark for changes between like compounds. They're mostly halides, carbonyls, cyclopentadienyls and β-diketonates, with no amide or alkoxide. Some vibrations, single points and gases' shapes were redone after its first scores.", "On 69 measured crystals the enthalpy's mean error was 13% in rev-vdW-DF2, 13% in r²SCAN-D4, 19% in r²SCAN+rVV10 and 11% in PBE0-D4, with biases of +8%, +3%, +17% and +3%. Part of that is the measurements', as two of one compound differ by 13% on average, in the 39 that have several. In rev-vdW-DF2 the change between 92 like pairs was off by 14 kJ/mol (81% of its mean size), with the right sign in 40 of the 53 changes of 10 kJ/mol or more.", "On 29, the kelvins at which a measured pressure is reached were off by 8%, 12%, 8% and 12%, in that order of methods, and the pressures by a mean 1.0, 1.6, 1.0 and 1.7 powers of ten. For the 16 metal-organics, hypothetical packings included, log10 of the calculated pressure over the measured one averaged +1.2, +1.9, +0.1 and +2.4, and 9 M(acac)3's entropies of sublimation were 12 to 20% too high, which r²SCAN+rVV10's high enthalpies offset.", "Hypothetical packings were off by 24% in 25 enthalpies and 15% in 6 temperatures, in rev-vdW-DF2. The worst temperature, ZrBr4's, was off by -44%.", "A second DFT program, our DFT code, repeated 44 early crystals' static energies on the same structures. It differed by a mean 1.5% in r²SCAN+rVV10, but was always lower in rev-vdW-DF2: by 4 to 7% for compounds with carbon, and by up to 18% for halides.", "In small crystals, 680 eV (six tested) or finer grids (five) moved the static energies by 0.6% at most. Another 3 Å on the least vacuum and the mesh's least repeat (eleven) moved them by up to 0.3%, or 2% in SbI3. A larger cell for the vibrations moved six crystals' entropies by up to 1.6%, and their lowest optical modes by up to 7%, but in 39 whose first cell had forces of over 0.04 eV/Å it moved the entropy by up to 6%, and in 17 of those a low mode by 10 to 58%. ", "For a random 30 early molecules of over 35 atoms, a longer search of the gas's shapes, from another seed, gained at most 0.6 kJ/mol (0.3% of the static energy). "], "spin": {"net_unpaired_electrons": "0", "about": "No other spin of the crystal's own molecule was calculated."}, "sublimation": [{"change": "Sn(C12H26N2), crystal → Sn(C12H26N2), gas", "static_energy_kJ_per_mol": {"rev-vdW-DF2": 99.5, "r²SCAN-D4": 91.2, "r²SCAN+rVV10": 105.0, "PBE0-D4": 94.1, "range": "13.8 kJ/mol, 14% of their mean size"}, "enthalpy_at_298_K_kJ_per_mol_guessed_as_2RT_less": {"rev-vdW-DF2": 94.5, "r²SCAN-D4": 86.3, "r²SCAN+rVV10": 100.0, "PBE0-D4": 89.1, "range": "13.7 kJ/mol, 15% of their mean size"}}], "parts_of_the_first_static_energy_kJ_per_mol": {"parting_the_rigid_molecules_in_rev-vdW-DF2": 101.8, "their_relaxing_in_the_gas_in_rev-vdW-DF2": -2.3, "the_D4_term_of_r²SCAN-D4": 63.9, "the_D4_term_of_PBE0-D4": 104.9}, "in_rev-vdW-DF2": {"mean_bonds_Å": {"measured": {"Sn–N": 2.033}, "relaxed_crystal": {"Sn–N": 2.073}, "gas": {"Sn–N": 2.075}}, "crystal": {"density_g_per_cm3": 1.499, "short_contacts_between_molecules_Å": {"H···H": 2.13, "C···H": 2.7, "C···C": 3.65, "Sn···Sn": 4.01}, "space_group": "P2_1/c", "hall_symbol": "-P 2ybc", "cell_Å_and_degrees": [23.213, 6.328, 21.591, 90.0, 117.644, 90.0], "fractional_sites": "Sn 0.9489 0.1947 0.7564; Sn 0.5511 0.7121 0.8053; N 0.8937 0.3422 0.7967; N 0.8706 0.2850 0.6632; N 0.6296 0.8018 0.7906; N 0.6070 0.8543 0.9016; C 0.8688 0.6988 0.7411; C 0.7654 0.2015 0.6649; C 0.8377 0.1970 0.8610; C 0.9006 0.5372 0.9004; C 0.9586 0.1951 0.9135; C 0.9281 0.1826 0.5980; C 0.8072 0.1845 0.5378; C 0.8694 0.5272 0.5722; C 0.8431 0.4779 0.7443; C 0.8157 0.3698 0.6719; C 0.8972 0.3204 0.8661; C 0.8681 0.2955 0.5941; C 0.7339 0.7073 0.8962; C 0.6339 0.2109 0.8734; C 0.5726 0.7042 0.6675; C 0.6936 0.7176 0.7279; C 0.6286 0.0538 0.7020; C 0.6612 0.7000 0.0205; C 0.5404 0.7103 0.9520; C 0.6018 0.0453 0.0004; C 0.6850 0.8812 0.8546; C 0.6585 0.9878 0.9007; C 0.6317 0.8200 0.7239; C 0.6031 0.8301 0.9672; H 0.8890 0.7786 0.7922; H 0.8300 0.7988 0.7022; H 0.9078 0.6852 0.7256; H 0.7506 0.1041 0.6179; H 0.7215 0.2776 0.6623; H 0.7858 0.0962 0.7108; H 0.7918 0.2793 0.8273; H 0.8402 0.1778 0.9130; H 0.8359 0.0386 0.8388; H 0.9439 0.6253 0.9067; H 0.9033 0.5171 0.9525; H 0.8571 0.6335 0.8690; H 0.9579 0.0367 0.8916; H 0.9621 0.1726 0.9657; H 0.0028 0.2786 0.9200; H 0.9735 0.2576 0.6370; H 0.9281 0.1890 0.5470; H 0.9286 0.0149 0.6124; H 0.8063 0.0174 0.5518; H 0.7622 0.2605 0.5317; H 0.8068 0.1902 0.4865; H 0.8263 0.6157 0.5666; H 0.8705 0.5352 0.5216; H 0.9130 0.6075 0.6120; H 0.8024 0.4949 0.7571; H 0.7906 0.4939 0.6321; H 0.7128 0.6042 0.9214; H 0.7790 0.7768 0.9374; H 0.7468 0.6086 0.8626; H 0.5945 0.2009 0.8192; H 0.6731 0.3089 0.8734; H 0.6146 0.2906 0.9052; H 0.5737 0.5353 0.6808; H 0.5724 0.7158 0.6165; H 0.5266 0.7730 0.6616; H 0.7379 0.7967 0.7669; H 0.6939 0.7282 0.6771; H 0.6957 0.5492 0.7421; H 0.5842 0.1279 0.6985; H 0.6279 0.0676 0.6507; H 0.6709 0.1435 0.7402; H 0.6623 0.5436 0.9986; H 0.6577 0.6764 0.0693; H 0.7079 0.7794 0.0343; H 0.4972 0.7990 0.9150; H 0.5365 0.6856 0.0004; H 0.5397 0.5530 0.9294; H 0.6465 0.1367 0.0140; H 0.5980 0.0220 0.0490; H 0.5598 0.1401 0.9641; H 0.7109 0.0048 0.8408; H 0.6995 0.0002 0.9542"}, "gas": {"Sn(C12H26N2)": {"search": "The learned potential OrbMol-v2 relaxed 24 shaken starts, with any groups turned, and no other isomer tried. DFT relaxed the shape that it has in the crystal's start, and the potential's lowest. They ended within 0.3 kJ/mol.", "ligand_atoms_at_bonding_distance": "Sn has 2 N", "dipole_D": 0.35, "structure_Å": "Sn -0.767 0.950 -0.156; N 0.942 0.465 0.916; N -0.513 -0.997 -0.829; C 0.509 -1.726 2.032; C 1.868 -1.218 -1.547; C 3.216 1.443 0.751; C 2.230 0.942 3.004; C 1.292 2.779 1.608; C -2.707 -1.027 -1.897; C -0.929 -2.554 -2.739; C -1.988 -2.964 -0.500; C 1.228 -0.979 0.896; C 0.809 -1.544 -0.481; C 1.902 1.373 1.560; C -1.499 -1.873 -1.478; H 0.756 -1.303 3.014; H 0.786 -2.794 2.034; H -0.581 -1.651 1.894; H 2.018 -0.129 -1.601; H 1.562 -1.568 -2.541; H 2.833 -1.690 -1.295; H 3.690 0.453 0.666; H 3.938 2.120 1.235; H 3.016 1.814 -0.266; H 1.315 0.908 3.615; H 2.928 1.660 3.463; H 2.707 -0.049 3.033; H 1.079 3.154 0.593; H 1.991 3.485 2.083; H 0.354 2.780 2.185; H -3.181 -0.550 -1.022; H -3.466 -1.657 -2.384; H -2.407 -0.237 -2.604; H -0.595 -1.800 -3.468; H -0.078 -3.208 -2.497; H -1.703 -3.178 -3.213; H -1.156 -3.593 -0.149; H -2.724 -3.624 -0.987; H -2.461 -2.501 0.379; H 2.317 -1.149 1.001; H 0.745 -2.644 -0.377"}}}, "run_times": ["r²SCAN single point on a molecule, to choose its spin, in VASP (41 atoms): 86 s on 16 vCPUs (AMD EPYC).", "rev-vdW-DF2 relaxation of a crystal and its cell in VASP (328 atoms): 2,143 s on 32 vCPUs (AMD EPYC).", "single points on a crystal, up to r²SCAN+rVV10, in VASP (328 atoms): 2,702 s on 32 vCPUs (AMD EPYC).", "single points on a crystal, up to PBE0, in VASP (328 atoms): 16,251 s on 32 vCPUs (Intel Xeon).", "rev-vdW-DF2 single point on a molecule in its crystal's shape, in VASP, 2 runs (41 atoms): 72 to 134 s each on 16 vCPUs (AMD EPYC).", "a search of a molecule's shapes, with the learned potential OrbMol-v2 (41 atoms): 57 s on 8 vCPUs (AMD EPYC).", "rev-vdW-DF2 relaxation of a molecule in VASP, 2 runs (41 atoms): 324 to 842 s each on 16 vCPUs (AMD EPYC).", "single points on a molecule, up to r²SCAN+rVV10, in VASP (41 atoms): 259 s on 16 vCPUs (Intel Xeon).", "single points on a molecule, up to PBE0, in VASP (41 atoms): 282 s on 16 vCPUs (Intel Xeon)."]}